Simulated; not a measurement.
{"formula": "RhPS", "space_group": "P2_13", "property": "orbital make-up of the electronic states", "method": {"name": "r²SCAN, with Löwdin's projections of the states", "program": "our DFT code", "known_error": "In our tests on 61 crystals, our DFT code and VASP agreed within 0.05 eV on a centre and 1 point on a share nine times in ten, but another choice of orbitals often changes a share by 10 to 60% of itself, and typically moves a centre by 0.1 eV, or by 0.3 for an early metal's d and 0.7 for a metal's p."}, "notes": ["Our DFT code projects the states on free atoms' orbitals, made orthogonal by Löwdin's method, and our own script averages over energy, so counts and shares are approximate.", "A shell's centre is the mean energy of the middle 80% of its filled states, over all its element's atoms, and its marks are the means around their 10% and 90% points. Its count includes its share of the bonds, so a formally empty shell has one too.", "Energies are from the valence-band top, and states are counted down to −12 eV, or −17 for P 3p and S 3p. A shell may have gaps between its marks, so its centre is a mean and needn't be a level. Weight in a distant band can pull a mark far out, and the centre too.", "The shares of the highest filled and the lowest empty state are means over any states that are degenerate with them. Those within 0.3 eV can differ, since a flatter band nearby can outweigh that state.", "The rest of the states lies in shells that aren't named, such as most elements' outer s, or in no orbital, as between the atoms. Most metals' empty p shells aren't projected on, so their neighbours' counts and shares take in part of that weight.", "The remaining notes are on the crystal's structure and ground state.", "The gap in r²SCAN is typically 20 to 30% too narrow, by our tests."], "structure": {"cell": {"a": 5.664}, "sites": [["Rh", "4a", 0.0065, 0.0065, 0.0065], ["P", "4a", 0.6097, 0.6097, 0.6097], ["S", "4a", 0.39, 0.39, 0.39]], "relaxed_in": "r²SCAN", "starting_structure": "a calculated one from the Materials Project"}, "values": {"filled_shells": {"Rh 4d": {"electrons_per_atom": 8.1, "centre_eV": -2.66, "lower_mark_eV": -5.6, "upper_mark_eV": -1.1}, "P 3p": {"electrons_per_atom": 3.3, "centre_eV": -3.68, "lower_mark_eV": -8.1, "upper_mark_eV": -0.8}, "S 3p": {"electrons_per_atom": 4.4, "centre_eV": -4.18, "lower_mark_eV": -7.5, "upper_mark_eV": -0.9}}, "shares_within_0.3_eV_of_the_valence_band_top_percent": {"S 3p": 39, "P 3p": 33, "Rh 4d": 22, "the rest": 6}, "shares_within_0.3_eV_of_the_conduction_band_bottom_percent": {"Rh 4d": 48, "S 3p": 17, "P 3p": 15, "the rest": 20}, "shares_of_the_highest_filled_state_percent": {"S 3p": 44, "P 3p": 35, "Rh 4d": 16, "the rest": 5}, "shares_of_the_lowest_empty_state_percent": {"Rh 4d": 48, "S 3p": 18, "P 3p": 14, "the rest": 20}}, "ground_state": {"method": "r²SCAN", "program": "our DFT code", "energy_above_hull_meV_per_atom": 17, "magnetic_order": "none"}, "notes_on_the_results": {"notes": ["The remaining notes are on the crystal's structure and ground state.", "The crystal lies 17 meV per atom above another structure of this formula, one from Alexandria in space group Pca2_1."]}, "run_times": {"this_property": ["Our DFT code, r²SCAN single point with density of states (12 atoms, 5×5×5 k-mesh, 10×10×10 k-mesh for the density of states): 11 s on 16 vCPUs (AMD EPYC)."]}}